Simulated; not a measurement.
{"formula": "NpO2(SeO3)", "space_group": "P2_1/m", "property": "orbital make-up of the electronic states", "method": {"name": "r²SCAN+rVV10, with Löwdin's projections of the states", "program": "our DFT code", "known_error": "In our tests on 61 crystals, our DFT code and VASP agreed within 0.05 eV on a centre and 1 point on a share nine times in ten, but another choice of orbitals often changes a share by 10 to 60% of itself, and typically moves a centre by 0.1 eV, or by 0.3 for an early metal's d and 0.7 for a metal's p."}, "notes": ["Our DFT code projects the states on free atoms' orbitals, made orthogonal by Löwdin's method, and our own script averages over energy, so counts and shares are approximate.", "A shell's centre is the mean energy of the middle 80% of its filled states, over all its element's atoms, and its marks are the means around their 10% and 90% points. Its count includes its share of the bonds, so a formally empty shell has one too.", "What a shell has below the lowest energy that is counted, as in the 2s bands of N, O and F, is left out, so its count can be short.", "Energies are from the valence-band top, and states are counted down to −12 eV. A shell may have gaps between its marks, so its centre is a mean and needn't be a level. Weight in a distant band can pull a mark far out, and the centre too.", "In reality the 5f states of Np are much changed by spin–orbit coupling and by correlation, which are left out, so their figures are only a rough guide.", "The shares of the highest filled and the lowest empty state are means over any states that are degenerate with them. Those within 0.3 eV can differ, since a flatter band nearby can outweigh that state.", "The rest of the states lies in shells that aren't named, such as most elements' outer s, or in no orbital, as between the atoms. Most metals' empty p shells aren't projected on, so their neighbours' counts and shares take in part of that weight.", "The d shell of Np is wide enough to take in part of the neighbours' states, so its weight in the filled states can be too high.", "These states are calculated without spin–orbit coupling, which would split Se 4p.", "The remaining notes are on the crystal's structure and ground state.", "A partly filled 5f shell has several states in r²SCAN, and a calculation can end in one that is up to 0.1 eV per atom above the lowest, with another gap and another ranking of the magnetic orders.", "The ground state's moments on neptunium are the spins alone, without the orbital moments that spin–orbit coupling brings. The real moments on neptunium, and their order, may be quite different, or they may vanish.", "r²SCAN puts the filled 5f levels of neptunium too high and the empty ones too low, so the real gap may be much wider than r²SCAN's, as it was by 1.5 to 2 eV in our tests of three dioxides.", "With spin–orbit coupling a gap in r²SCAN+rVV10 is usually too narrow, so it needn't be nearer the real one than the gap without.", "r²SCAN+rVV10 can choose the wrong magnetic order, or give one to a crystal that really has none."], "caution": "The crystal's structure or ground state is in some doubt; see the notes after the results.", "structure": {"cell": {"a": 4.201, "b": 9.259, "c": 5.26, "beta": 91.66}, "sites": [["Np", "2a", 0, 0, 0], ["Se", "2e", 0.4097, 0.25, 0.6718], ["O", "2e", 0.029, 0.25, 0.7792], ["O", "4f", -0.005, 0.596, 0.7136], ["O", "4f", 0.4902, 0.6036, 0.1428]], "relaxed_in": "r²SCAN+rVV10", "starting_structure": "a measured one from the Crystallography Open Database"}, "values": {"filled_shells": {"Np 6d": {"electrons_per_atom": 1.6, "centre_eV": -4.01, "lower_mark_eV": -6.3, "upper_mark_eV": -2.5}, "Np 5f": {"electrons_per_atom": 3.7, "centre_eV": -1.88, "lower_mark_eV": -3.6, "upper_mark_eV": 0.0}, "Se 4p": {"electrons_per_atom": 2.0, "centre_eV": -5.27, "lower_mark_eV": -7.1, "upper_mark_eV": -1.8}, "O 2p": {"electrons_per_atom": 4.5, "centre_eV": -3.16, "lower_mark_eV": -6.0, "upper_mark_eV": -1.4}}, "shares_within_0.3_eV_of_the_valence_band_top_percent": {"Np 5f": 94, "O 2p": 5, "the rest": 1}, "shares_within_0.3_eV_of_the_conduction_band_bottom_percent": {"Np 5f": 93, "O 2p": 4, "Se 4p": 1, "the rest": 1}, "shares_of_the_highest_filled_state_percent": {"Np 5f": 92, "O 2p": 7, "the rest": 1}, "shares_of_the_lowest_empty_state_percent": {"Np 5f": 95, "O 2p": 2, "Se 4p": 1, "the rest": 1}}, "ground_state": {"method": "r²SCAN+rVV10", "program": "our DFT code", "energy_above_hull_meV_per_atom": 0, "magnetic_order": "antiferromagnetic", "kind_of_order_is_decided_in_this_method": false}, "notes_on_the_results": {"notes": ["The remaining notes are on the crystal's structure and ground state.", "One compound that might be among its lowest competing phases, Np₃O₄(SeO₃)₃ (from the Materials Project, space group Pbca, with 152 atoms in its primitive cell), went uncalculated, so the energy above the hull may be too low.", "The magnetic order is undecided, since the lowest states are too close to rank with confidence.", "The gap depends on the order: in r²SCAN+rVV10 and on the same k-points, another state, with a net moment of 1.0 μB per formula unit, has a gap that is 0.10 eV narrower."]}, "run_times": {"this_property": ["Our DFT code, r²SCAN+rVV10 single point with density of states (28 atoms, 100 k-points, 486-point k-mesh for the density of states, spin-polarised): 2.5 min on 16 vCPUs (AMD EPYC)."]}}